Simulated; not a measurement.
{"formula": "C11H9ClO4", "space_group": "P2_1", "property": "Bader charges", "method": {"name": "r²SCAN+rVV10, with Bader's analysis of the density", "program": "our DFT code", "known_error": "In our tests on over 100 crystals, our DFT code's and VASP's mean charges of an element differed by 0.01 e in the median, and by about 0.3 e at most, in perchlorates, where our DFT code's match a calculation with all the electrons."}, "notes": ["Sites are numbered by element in the order of the structure's list, and are given only where an element's atoms differ by 0.05 e or more.", "A Bader charge is not an oxidation state: in a salt it's usually smaller, and in an alloy it also counts how the atoms share the space.", "Our own script averages the atoms' charges, and gives any maximum of the density on a bond between two like atoms of a non-metal or metalloid to those atoms.", "The remaining notes are on the crystal's structure and ground state.", "In a crystal of molecules, the gap in r²SCAN+rVV10 was typically 35 to 45% narrower than by G₀W₀ in our tests."], "structure": {"cell": {"a": 3.7, "b": 11.009, "c": 11.633, "beta": 94.69}, "sites": [["C", "2a", 0.0393, 0, 0.1014], ["C", "2a", 0.0576, 0.3999, 0.8373], ["C", "2a", 0.0823, 0.5027, 0.0149], ["C", "2a", 0.1479, 0.263, 0.7003], ["C", "2a", 0.2613, 0.3056, 0.8891], ["C", "2a", 0.2857, 0.408, 0.0696], ["C", "2a", 0.3389, 0.9043, 0.6085], ["C", "2a", 0.4023, 0.0627, 0.4765], ["C", "2a", 0.3749, 0.3048, 0.0041], ["C", "2a", 0.4222, 0.8609, 0.7276], ["C", "2a", 0.3948, 0.4281, 0.1898], ["H", "2a", 0.0572, 0.6975, 0.3322], ["H", "2a", 0.0132, 0.5799, 0.0666], ["H", "2a", 0.1134, 0.0697, 0.4514], ["H", "2a", 0.2046, 0.0719, 0.1413], ["H", "2a", 0.3497, 0.2789, 0.6386], ["H", "2a", 0.3164, 0.5164, 0.2207], ["H", "2a", 0.5263, 0.0017, 0.4173], ["H", "2a", 0.463, 0.731, 0.9586], ["H", "2a", 0.5292, 0.1517, 0.4774], ["O", "2a", 0.024, 0.8764, 0.276], ["O", "2a", 0.1766, 0.8455, 0.5323], ["O", "2a", 0.3228, 0.2198, 0.8077], ["O", "2a", 0.4625, 0.0174, 0.5928], ["Cl", "2a", 0.2646, 0.7157, 0.7494]], "relaxed_in": "r²SCAN+rVV10", "starting_structure": "a measured one from the Crystallography Open Database"}, "values": {"mean_charges_e": {"C": 0.37, "H": 0.08, "O": -1.15, "Cl": -0.24}, "charges_of_unlike_sites_e": {"C1": 0.03, "C2": 0.49, "C3": -0.02, "C4": 0.94, "C5": 0.46, "C6": 0.03, "C7": 1.65, "C8": 0.41, "C9": 0.03, "C10": 0.05, "C11": 0.03, "O1": -1.11, "O2": -1.22, "O3": -1.12, "O4": -1.16}, "mean_basin_volumes_Å3": {"C": 8.8, "H": 5.9, "O": 14.9, "Cl": 26.3}}, "ground_state": {"method": "r²SCAN+rVV10", "program": "our DFT code", "energy_above_hull_meV_per_atom": 302, "magnetic_order": "none"}, "notes_on_the_results": {"notes": ["The remaining notes are on the crystal's structure and ground state.", "Its volume ends 8% smaller than in the measured structure from which it began. The calculation leaves out thermal and zero-point expansion."]}, "run_times": {"this_property": ["Our DFT code, r²SCAN+rVV10 single point with Bader charges (50 atoms, 90 k-points): 39 s on 16 vCPUs (AMD EPYC)."]}}